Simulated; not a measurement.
{"formula": "C12H10CdCl2N6S2", "space_group": "P2/c", "property": "spin–orbit splittings at the band edges", "method": {"name": "r²SCAN with spin–orbit coupling", "program": "dft", "known_error": "In our tests on 11 semiconductors with no atom heavier than tellurium, r²SCAN's split-off energies were typically 5% under the measured ones (in Carrier and Wei, arXiv:cond-mat/0403409), while its gaps are usually too narrow, and its spin splittings have had only one test against measurement (Sakano et al., arXiv:1205.3005)."}, "notes": ["The bands, and so the gap, were made self-consistent with spin–orbit coupling, with no atom moved.", "The crystal has an inversion, which with time reversal keeps every level twofold, so no band's spins are split.", "Coordinates of k are in the reciprocal axes of the conventional cell."], "caution": "The crystal's structure or ground state is in some doubt; see the notes after the results.", "structure": {"cell": {"a": 14.583, "b": 3.846, "c": 16.332, "beta": 116.4}, "sites": [["Cd", "2e", 0, 0.0154, 0.25], ["C", "4g", 0.1878, 0.0919, 0.597], ["C", "4g", 0.25, 0.1785, 0.3407], ["C", "4g", 0.277, 0.1765, 0.6725], ["C", "4g", 0.2807, 0.153, 0.0238], ["C", "4g", 0.3703, 0.0913, 0.6727], ["C", "4g", 0.3723, -0.0729, 0.597], ["N", "4g", 0.1675, 0.0537, 0.3056], ["N", "4g", 0.1924, 0.0694, 0.0258], ["N", "4g", 0.4597, 0.1379, 0.7549], ["H", "4g", 0.1125, 0.1457, 0.5919], ["H", "4g", 0.1255, 0.1483, 0.9709], ["H", "4g", 0.2754, 0.3, 0.7315], ["H", "4g", 0.2753, 0.2859, 0.9634], ["H", "4g", 0.4442, -0.1428, 0.5968], ["S", "4g", 0.3643, 0.337, 0.3901], ["Cl", "4g", 0.0125, 0.4755, 0.8729]], "relaxed_in": "r²SCAN+rVV10", "starting_structure": "a measured one from the Crystallography Open Database"}, "values": {"r²SCAN_gap_without_the_coupling_eV": 0.46, "r²SCAN_gap_with_the_coupling_eV": 0.46, "valence_top_at": "near k = (0.5, 0, −0.17)", "conduction_bottom_at": "zone-boundary point k = (0.5, 0.5, 0)", "valence_spin_splitting_meV": 0, "valence_spin_splitting_coefficient_α_eV_Å": 0, "conduction_spin_splitting_meV": 0, "conduction_spin_splitting_coefficient_α_eV_Å": 0}, "ground_state": {"method": "r²SCAN+rVV10", "program": "dft", "energy_above_hull_meV_per_atom": 295, "magnetic_order": "none"}, "notes_on_the_results": {"notes": ["Without the coupling, neither edge is a threefold level that lies clear of the other bands, so no split-off energy is given.", "The remaining notes are on the crystal's structure and ground state.", "The crystal's relaxation moved far from the starting structure.", "In r²SCAN+rVV10, a gap as narrow as this crystal's is often half the real one, or less."]}, "run_times": {"this_property": ["r²SCAN single point, 2 runs (66 atoms): 12 s (18 k-points) and 12 s (56 k-points) on 16 vCPUs (AMD EPYC).", "r²SCAN single point with band energies, 3 runs (66 atoms, 32 k-points): from 19 s (bands at 15 k-points) to 42 s (bands at 73 k-points) on 16 vCPUs (AMD EPYC), summing to 95 s.", "r²SCAN+SOC single point with band energies (66 atoms, 21 k-points, with a search for the band edges over many further k-points): 44 s on 16 vCPUs (AMD EPYC).", "Together these used 43 vCPU-minutes."]}}